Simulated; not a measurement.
{"formula": "VW2B4", "space_group": "Immm", "property": "orbital make-up of the electronic states", "method": {"name": "r²SCAN, with Löwdin's projections of the states", "program": "our DFT code", "known_error": "In our tests on 61 crystals, our DFT code and VASP agreed within 0.05 eV on a centre and 1 point on a share nine times in ten, but another choice of orbitals often changes a share by 10 to 60% of itself, and typically moves a centre by 0.1 eV, or by 0.3 for an early metal's d and 0.7 for a metal's p."}, "notes": ["Our DFT code projects the states on free atoms' orbitals, made orthogonal by Löwdin's method, and our own script averages over energy, so counts and shares are approximate.", "A shell's centre is the mean energy of the middle 80% of its filled states, over all its element's atoms, and its marks are the means around their 10% and 90% points. Its count includes its share of the bonds, so a formally empty shell has one too.", "Energies are from the Fermi level, and states are counted down to −17 eV. A shell may have gaps between its marks, so its centre is a mean and needn't be a level. Weight in a distant band can pull a mark far out, and the centre too.", "Densities of states are of both spins, and are converged to about 5%, except beside narrow peaks and in dips. Those at the Fermi level are averaged over about 0.1 eV, so beside a steep edge they take in its tail.", "The rest of the states lies in shells that aren't named, such as most elements' outer s, or in no orbital, as between the atoms. Most metals' empty p shells aren't projected on, so their neighbours' counts and shares take in part of that weight.", "These states are calculated without spin–orbit coupling, which would split W 5d."], "caution": "The crystal's structure or ground state is in some doubt; see the notes after the results.", "structure": {"cell": {"a": 3.049, "b": 3.118, "c": 13.687}, "sites": [["V", "2a", 0, 0, 0], ["W", "4j", 0.5, 0, 0.1851], ["B", "4i", 0, 0, 0.4373], ["B", "4j", 0.5, 0, 0.369]], "relaxed_in": "r²SCAN", "starting_structure": "a calculated one, made by putting other elements into a structure from the Materials Project or the Crystallography Open Database and relaxing it with the learned potential PET-OMat"}, "values": {"filled_shells": {"V 3d": {"electrons_per_atom": 3.9, "centre_eV": -3.19, "lower_mark_eV": -7.7, "upper_mark_eV": -0.5}, "W 5d": {"electrons_per_atom": 4.9, "centre_eV": -4.42, "lower_mark_eV": -8.7, "upper_mark_eV": -1.0}, "B 2p": {"electrons_per_atom": 2.6, "centre_eV": -6.29, "lower_mark_eV": -10.9, "upper_mark_eV": -3.2}}, "states_at_the_fermi_level_per_eV_per_atom": 0.31, "mean_states_per_eV_per_atom_in_ranges_from_the_fermi_level": {"−1.5 to 0 eV": 0.29, "−0.3 to 0 eV": 0.27, "0 to 0.3 eV": 0.41, "0 to 1.5 eV": 0.55}, "shares_at_the_fermi_level_percent": {"W 5d": 46, "V 3d": 37, "B 2p": 14, "the rest": 3}, "states_at_the_fermi_level_per_eV_per_atom_of_its_element": {"V 3d": 0.8, "W 5d": 0.49, "B 2p": 0.072}}, "ground_state": {"method": "r²SCAN", "program": "our DFT code", "energy_above_hull_meV_per_atom": 32, "magnetic_order": "antiferromagnetic"}, "notes_on_the_results": {"notes": ["Within 1.5 eV of the Fermi level the density of states, per eV and atom and averaged over about 0.1 eV, is highest (0.75) at +1.10 eV. Within 1.5 eV of the Fermi level it is lowest (0.11) at the lower end of that range.", "The remaining notes are on the crystal's structure and ground state.", "Only some starts reach its moments, and DFT often gives such a metal moments that the real one lacks, so this one's may not be real."]}, "run_times": {"this_property": ["Our DFT code, r²SCAN single point with density of states (14 atoms, 648 k-points, 3,840-point k-mesh for the density of states, spin-polarised): 67 s on 16 vCPUs (AMD EPYC)."]}}